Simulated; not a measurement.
{"formula": "BeSiP2", "space_group": "I-42d", "property": "point defect", "of": {"defect": "Si on P's site"}, "method": {"name": "r²SCAN supercell at one k-point, searched from several starting structures in PBEsol, corrected for its size, and set against HSE06's band edges", "program": "VASP 6.6.1, with our DFT code for the band edges and the permittivity, and pydefect 0.10.1 for the correction"}, "notes": ["Charges from +1 to −1 were calculated, in a supercell of 48 atoms whose images lie 9.6 Å apart. There, at one mean-value k-point, away from Γ, VASP relaxed nine defect structures with PBEsol, and then, with r²SCAN, the best at each charge that the defect held. A relaxation stops, often at its first step in the second functional, once it is predicted to gain under 4 meV more in the first or 8 meV in the second, and that gain is counted. One that runs out of steps may have up to 50 meV left. The size correction (after Kumagai and Oba) uses a static permittivity of 9.7 to 10.1 by axis.", "The remaining notes are on the crystal's structure and ground state.", "The gap in r²SCAN is typically 20 to 30% too narrow, by our tests."], "caution": "Some of these results are doubtful; see the notes after them.", "structure": {"cell": {"a": 5.117, "c": 10.201}, "sites": [["Be", "4a", 0, 0, 0], ["Si", "4b", 0, 0, 0.5], ["P", "8d", 0.2367, 0.25, 0.125]], "relaxed_in": "r²SCAN", "starting_structure": "a calculated one from the Alexandria database"}, "values": {"host_band_gap_eV": 1.87, "stable_charges": [0, -1], "transition_levels": [{"charges": "0/-1", "above_valence_band_eV": 0.86, "below_conduction_band_eV": 1.01}], "formation_energy_with_fermi_level_at_valence_band_top_eV": {"+1": 1.67, "0": 1.49, "-1": 2.35}, "formation_energy_with_fermi_level_in_mid_gap_eV": 1.41, "growth_for_these_energies": {"favours_the_defect": "most", "chemical_potentials_from_elements_at_0_K_eV": {"Si": 0.0, "P": -0.91}, "in_equilibrium_with": ["elemental Be", "elemental Si"]}, "opposite_growth": {"chemical_potentials_from_elements_at_0_K_eV": {"Si": -0.61, "P": 0.0}, "in_equilibrium_with": ["elemental P", "solid BeP₂ from the Materials Project"], "adds_to_formation_energy_eV": 1.52}, "unpaired_electrons": {"0": 1, "-1": 0}, "capture_of_a_carrier": {"charge_before": 0, "captures": "electron", "zero_phonon_line_eV": 1.01, "relaxation_energy_eV": 0.25, "mean_phonon_energy_meV": 57, "huang_rhys_factor": 4.4, "classical_barrier_to_nonradiative_capture_eV": 0.59, "emission_peak_if_radiative_eV": 0.76, "emission_width_at_300_K_eV": 0.31}}, "ground_state": {"method": "r²SCAN", "program": "our DFT code", "energy_above_hull_meV_per_atom": 0, "magnetic_order": "none"}, "notes_on_the_results": {"notes": ["Aligned by the mean electrostatic potential, HSE06's valence-band top lies 0.33 eV below r²SCAN's, and its conduction-band bottom 0.07 eV above r²SCAN's, whose gap is 1.47 eV with the supercell's settings. Unless it is said below, a deep level stays put while those edges move, so its depth changes by that edge's shift.", "No positive state was found to be stable in the gap (though the crossing (+1/0) lies only 0.19 eV inside the valence band).", "At a charge of −1, it has 2 Be at 2.20 Å and 2 Si at 2.28 Å, where P had 2 Be at 2.17 Å and 2 Si at 2.25 Å. At a charge of 0, with one unpaired electron and 47% of the atoms' spin on one Si and one Be, it has 2 Be at 2.20 to 2.35 Å and 2 Si at 2.31 Å, where P had 2 Be at 2.17 Å and 2 Si at 2.25 Å.", "At a charge of 0 the defect can capture an electron from the conduction-band bottom, which frees 1.01 eV. The atoms then move, by 1.0 amu^½ Å in mass-weighted distance, and give 0.25 eV to phonons, so the emission peaks at 0.76 eV. Of that relaxation, 0.04 eV is the correction for the cell's size, mostly for the ions' polarisation beyond it. The motion and its forces are only those within the cell. By the forces that set off that motion, the phonons' mean energy is 57 meV, and so the Huang–Rhys factor is 4.4. That makes the band 0.28 eV wide at half its height in the cold, and 0.31 eV at 300 K. The two states' parabolas cross 0.59 eV up, which is the classical barrier to capture without light. Any error in HSE06's gap passes into these energies. Stiff modes rule the phonons' mean energy, so the Huang–Rhys factor is a lower bound. In our tests in GaN, this method's emission peaks were 0.15 to 0.9 eV too low.", "At a charge of +1, where it isn't stable, the last carriers may be the band's own, which only so small a cell holds near the defect. Only the nearest neighbours are listed, so longer bonds may be left out."], "on_the_method": {"known_error": "This sort of defect wasn't checked systematically, but donors' levels deeper than 0.1 eV were 0.4 eV from measured ones on average, and anion vacancies' 0.6 eV; formation energies were 0.5 eV off for Schottky and Frenkel pairs, nearly all in halides, and a like calculation of neutral oxygen vacancies was 0.8 eV off."}}, "run_times": {"this_property": ["Our DFT code, r²SCAN single point (8 atoms, 75 k-points): 4 s on 4 vCPUs (Intel Xeon 6975P-C).", "Our DFT code, HSE06 single point with band energies (8 atoms, 147 k-points, bands at 2 k-points): 4.2 min on 16 vCPUs (Intel Xeon).", "Our DFT code, r²SCAN single point with band energies (8 atoms, 147 k-points, bands at 4 k-points): 6 s on 4 vCPUs (Intel Xeon).", "Our DFT code, r²SCAN DFPT Γ-point phonons, permittivity and Born charges with their ground state (8 atoms, 200 k-points, 600-point k-mesh for the density and further k-points of its own for the field's response): 17 s on 16 vCPUs (AMD EPYC).", "pydefect, finite-size charge corrections, 16 runs: 2 to 3 s each on 4 vCPUs (AMD EPYC), summing to 40 s.", "Its runs, timed or not, include those on the perfect crystal, and any on an element, but not those behind its hull of competing phases."]}}